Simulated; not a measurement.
{"formula": "GeSb2Se4", "space_group": "R-3m", "property": "dielectric response", "method": {"name": "r²SCAN perturbation theory for the field, and r²SCAN+rVV10 finite displacements for the vibrations, at 0 K", "program": "dft", "known_error": "In our tests against measurements, in r²SCAN, electronic permittivities were typically 5% off (81 crystals)."}, "notes": ["The values leave out spin–orbit coupling."], "caution": "Some of these results are doubtful; see the notes after them.", "values": {"static_permittivity": null, "electronic_permittivity": null, "ionic_permittivity": null, "refractive_index": null, "principal_refractive_indices": null, "birefringence": null, "reflectance_below_the_gap": null, "electronic_polarisability_Å3_per_formula_unit": null, "static_permittivity_tensor": null, "electronic_permittivity_tensor": null, "born_charges_e": null, "infrared_active_frequencies_cm-1": null, "permittivity_that_each_adds": null, "other_optical_frequencies_cm-1": null, "highest_polar_longitudinal_frequency_cm-1": null}, "structure": {"cell": {"a": 4.009, "c": 38.682}, "sites": [["Ge", "3a", 0, 0, 0], ["Sb", "6c", 0, 0, 0.4236], ["Se", "6c", 0, 0, 0.1302], ["Se", "6c", 0, 0, 0.2923]], "relaxed_in": "r²SCAN+rVV10", "starting_structure": "a calculated one from the Open Quantum Materials Database"}, "ground_state": {"method": "r²SCAN+rVV10", "program": "dft", "energy_above_hull_meV_per_atom": 30, "magnetic_order": "none"}, "notes_on_the_results": {"notes": ["The numbers that follow are only as calculated, and are too unsure to count as results. In r²SCAN+rVV10 the least direct gap is only 0.26 eV, under our limit of 0.3 eV, below which the response to a field may not be converged.", "Electronic permittivity ε∞, with the ions held: 29.82 in the plane of a and b and 17.74 along c, with a mean of 25.80. Well below the gap and above the vibrations, the mean gives a refractive index of 5.079, and the birefringence is 1.249, with the lower index for a field along c. The least direct gap is only 0.26 eV in r²SCAN, whose gaps are usually too narrow, so the electronic permittivity and the figures that follow from it may be too large. In our tests r²SCAN's ε∞ was 7% above measurement in GaAs, but 29% in Cu₂O, whose band edge has d states.", "Born charges in e, as means over directions: Ge +5.45 (principal values +3.11, +6.63 and +6.63), Sb +6.26 (principal values +2.84, +7.96 and +7.96), Se1 −3.96 (principal values −5.39, −5.39 and −1.12), Se2 −5.02 (principal values −5.89, −5.89 and −3.28).", "The static permittivity is too unsure to count as a result. A polar vibration, at 9i cm⁻¹, is too near zero to tell whether the crystal would distort, since for such a vibration a real frequency under 20 cm⁻¹ can't be told from an imaginary one. From the electrons and the real vibrations alone, the static permittivity would be 35.9 in the plane of a and b and 24.6 along c, with a mean of 32.1.", "Optical vibrations at Γ, without the longitudinal shift, in cm⁻¹: 9i* (×2), 38 (×2), 65, 71* (×2), 112*, 117 (×2), 136* (×2), 139 (×2), 157, 158*, 204*, 210. Those marked * are infrared-active. The lowest optical vibration's kinetic energy is 45% Se, 35% Ge and 19% Sb, and the highest one's 52% Se and 48% Sb. With the field that a long polar wave brings, the polar vibrations reach 205 cm⁻¹ at most, so the highest frequency is still the 210 of one that isn't polar.", "By site, the lowest vibration's kinetic energy is 35% Ge, 27% Se2, 19% Sb and 18% Se1.", "The remaining notes are on the crystal's structure and ground state.", "In r²SCAN+rVV10, a gap as narrow as this crystal's is often half the real one, or less."]}, "run_times": {"this_property": ["r²SCAN+rVV10 finite-difference Γ-point phonons with their ground state, 2 runs (7 atoms): 39 s (256 k-points) and 2.8 min (1,024 k-points) on 16 vCPUs (AMD EPYC).", "r²SCAN DFPT permittivity and Born charges with their ground state (7 atoms, 256 k-points, 3,136-point k-mesh for the density and further k-points of its own for the field's response): 76 s on 16 vCPUs (AMD EPYC).", "Together these used 75 vCPU-minutes."]}}